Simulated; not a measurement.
{"formula": "BiZrSi2O8", "space_group": "I-4m2", "property": "electric field gradients and quadrupole couplings", "method": {"name": "r²SCAN", "program": "dft", "known_error": "In our tests on 74 crystals, 83 quadrupole couplings of various elements lay typically 10% from the measured ones, and within 25% four times in five, though small ones can be far off."}, "notes": ["The gradients are for atoms at rest. Vzz is the tensor's principal value of largest size. A coupling is the size of eQVzz/h, for the isotope's tabulated quadrupole moment Q (Stone, IAEA, INDC(NDS)-0833, 2021, and for Bi arXiv:2503.19488). A site's number counts its element's sites in the structure's order. The gradients are calculated with harder PAW data than usual, which can change the gradients at elements other than Bi by about a tenth.", "Spin–orbit coupling is left out, which can move the gradients at and beside Bi. In our tests it moved some heavy elements' by next to nothing, and Bi's in Bi₂Se₃ by over half."], "caution": "Some of these results are doubtful; see the notes after them.", "values": {"sites": {"Bi": {"Vzz_1e21_V_per_m2": 3.43, "asymmetry": 0.0, "Vzz_axis": "along c", "isotope": "209Bi", "quadrupole_coupling_size_MHz": 35.0, "highest_NQR_line_MHz": 5.83}, "Zr": {"Vzz_1e21_V_per_m2": 0.16, "asymmetry": 0.0, "isotope": "91Zr", "quadrupole_coupling_size_MHz": 0.666, "highest_NQR_line_MHz": 0.2}, "Si1": {"Vzz_1e21_V_per_m2": -1.3, "asymmetry": 0.0}, "Si2": {"Vzz_1e21_V_per_m2": -3.61, "asymmetry": 0.0}, "O1": {"Vzz_1e21_V_per_m2": -5.38, "asymmetry": 0.86, "isotope": "17O", "quadrupole_coupling_size_MHz": 3.33, "highest_NQR_line_MHz": 0.901}, "O2": {"Vzz_1e21_V_per_m2": -7.07, "asymmetry": 0.84, "isotope": "17O", "quadrupole_coupling_size_MHz": 4.38, "highest_NQR_line_MHz": 1.19}}}, "structure": {"cell": {"a": 6.76, "c": 6.11}, "sites": [["Bi", "2a", 0, 0, 0], ["Zr", "2c", 0, 0.5, 0.25], ["Si", "2b", 0, 0, 0.5], ["Si", "2d", 0, 0.5, 0.75], ["O", "8i", 0.1875, 0, 0.6698], ["O", "8i", 0.3259, 0, 0.0661]], "relaxed_in": "r²SCAN", "starting_structure": "a calculated one from the Alexandria database"}, "ground_state": {"method": "r²SCAN", "program": "dft", "energy_above_hull_meV_per_atom": 101, "magnetic_order": "none"}, "notes_on_the_results": {"notes": ["By Löwdin's projections, Bi's p orbital along the axis of Vzz holds 0.49 electrons, and the two across it 0.50 each on average. These counts move charge from anions to cations, so they compare only between sites with like neighbours, and to about 0.03 electron. In our tests an imbalance of under 0.2 electron followed the gradient poorly.", "At Zr, Si1, Si2, O1 and O2, a coarser mesh of k-points may change the gradient by up to a quarter, or by 0.04 × 10²¹ V/m² where it is small.", "Where the asymmetry is near 1, Vzz's sign and axis say little.", "The remaining notes are on the crystal's structure and ground state.", "The ground state's Fermi level lies about 0.7 eV below a gap of about 3.3 eV, with 1 hole between them for every 12 atoms.", "By the formula's charges, its Bi has a partly filled s shell, so in the real crystal those ions may split into two valences and open a gap. In our tests BaBiO₃, SrBiO₃ and BiO₂ were metals with one Bi site, but had gaps in lower forms with two."]}, "run_times": {"this_property": ["r²SCAN single point with electric field gradients (12 atoms, 11×11×11 k-mesh, 800 eV cutoff): 18 s on 16 vCPUs (AMD EPYC).", "r²SCAN single point with electric field gradients (12 atoms, 9×9×9 k-mesh, 800 eV cutoff): 37 s on 4 vCPUs (AMD EPYC).", "r²SCAN single point (12 atoms, 9×9×9 k-mesh): 24 s on 4 vCPUs (AMD EPYC).", "Together these used 8.9 vCPU-minutes."]}}